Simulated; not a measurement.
{"formula": "NaAgMnCl6", "space_group": "C2", "property": "magnetic ground state among collinear orders", "method": {"name": "r²SCAN+U+rVV10 (U = 1.7 eV on Mn)", "program": "dft", "known_error": "On oxides and halides with a U in our tests, it told rightly whether a magnet has a net moment or is an antiferromagnet in 158 of 184, missed measured ordered moments by 0.3 μB on average, and gave an order to 10 of 11 that really have none. Its competing phases and elements may have used any of our builds. Put on one zero, their energies agreed within 0.13 meV per atom in nine of ten, but about one magnetic run in fifty ended in another state."}, "notes": ["The moments are spins alone, and a site's is that within a sphere whose radius is about 0.4 of its atom's shortest bond.", "A label such as Cl3 counts that element's sites, in the structure's order.", "With a U, an order of the d orbitals can distort a crystal far more than it really does."], "caution": "Some of these results are doubtful; see the notes after them.", "values": {"magnetic_order": "antiferromagnetic", "kind_of_order_is_decided_in_this_method": true, "net_moment_μB_per_formula_unit": 0.0, "site_moments_μB": {"Ag": [0.37, -0.37], "Mn": [3.77, -3.77], "Cl3": [0.09, -0.09], "Cl2": [0.03, -0.03], "Cl1": [0.05, -0.05]}, "list_of_orders_from_another_structure_or_filling": [{"order": "parallel spins on Mn with Ag opposed (0.5 μB on Ag)", "energy_meV_per_magnetic_atom": 0}, {"order": "spins opposed in all of the Mn–Mn pairs at 5.96 Å and none at 6.42 Å (0.5 μB on Ag)", "energy_meV_per_magnetic_atom": 4.0}, {"order": "spins opposed in none of the Mn–Mn pairs at 5.96 Å and 2/3 at 6.42 Å (0.5 μB on Ag)", "energy_meV_per_magnetic_atom": 37}, {"order": "the ground state's order (spins opposed in half of the Mn–Mn pairs at 5.96 Å and 2/3 at 6.42 Å)", "energy_meV_per_magnetic_atom": 40}]}, "structure": {"cell": {"a": 6.882, "b": 10.497, "c": 5.943, "beta": 95.62}, "sites": [["Na", "2a", 0, 0, 0], ["Ag", "2b", 0, 0.681, 0.5], ["Mn", "2b", 0, 0.3359, 0.5], ["Cl", "4c", 0.1313, 0.4995, 0.7398], ["Cl", "4c", 0.1493, 0.1891, 0.738], ["Cl", "4c", 0.1878, 0.8388, 0.7266]], "relaxed_in": "r²SCAN+U+rVV10 (U = 1.7 eV on Mn)", "starting_structure": "a calculated one from the Alexandria database"}, "ground_state": {"method": "r²SCAN+U+rVV10", "program": "dft", "energy_above_hull_meV_per_atom": 22}, "notes_on_the_results": {"notes": ["By their coarse meshes of k-points, the list's energies can be several meV off.", "The runs in the list of orders had another structure, spin state or filling of the orbitals than the ground state, so their energies don't measure the coupling of its spins.", "The crystal's relaxation began in space group P312 with 9 atoms in the primitive cell, and didn't keep that symmetry.", "Spins are opposed in half of the Mn–Mn pairs at 5.94 Å and in all at 6.28 Å.", "This is the lowest state found from 13 collinear starts. The list's distances and energies, per Mn, are from rougher runs with fewer k-points, on the structure to which parallel spins first relaxed. With the two compared states relaxed and with the full k-points, this state lies 29 meV per Mn below the state whose large Mn spins are parallel. The list leaves out further states, from +42 up. In the list, the states at 0, +37 and +40 are metals.", "This order ends lower than in the list, after a relaxation that strains the crystal by up to 9.2% and shifts atoms by up to 0.16 Å.", "Parallel spins gain 231 meV per Mn on leaving the crystal's symmetry, under which the electrons share a degenerate level's orbitals equally. That comes from filling some of those orbitals rather than others, together with the distortion, and mostly from the filling if the atoms hardly move. The comparison of the orders allows for it.", "The electrons with a U may settle in several states, and this is the lowest that a search found in this cell. The orbitals with a U have less symmetry than the starting structure, and the atoms were free to follow.", "The crystal has moments on Ag, which has no U, and in our tests on such compounds the gap in r²SCAN+U+rVV10 was typically a third of HSE06's."]}}